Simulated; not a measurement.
{"formula": "ZnSnAsP", "space_group": "I2_12_12_1", "property": "spin–orbit splittings at the band edges", "method": {"name": "r²SCAN with spin–orbit coupling", "program": "dft", "known_error": "In our tests on 11 semiconductors with no atom heavier than tellurium, r²SCAN's split-off energies were typically 5% under the measured ones (in Carrier and Wei, arXiv:cond-mat/0403409), while its gaps are usually too narrow, and its spin splittings have had only one test against measurement (Sakano et al., arXiv:1205.3005)."}, "notes": ["The bands, and so the gap, were made self-consistent with spin–orbit coupling, with no atom moved."], "values": {"r²SCAN_gap_without_the_coupling_eV": 0.76, "r²SCAN_gap_with_the_coupling_eV": 0.7, "valence_top_at": "Γ", "conduction_bottom_at": "Γ", "valence_split_off_energy_eV": 0.2, "valence_spin_splitting_meV": 0, "valence_spin_splitting_coefficient_α_eV_Å": 0.07, "conduction_spin_splitting_meV": 0, "conduction_spin_splitting_coefficient_α_eV_Å": 0.07}, "structure": {"cell": {"a": 5.738, "b": 5.765, "c": 11.557}, "sites": [["Zn", "4c", 0, 0.25, 0.1164], ["Sn", "4c", 0, 0.25, 0.6237], ["As", "4a", 0.7791, 0, 0.25], ["P", "4b", 0.25, 0.0168, 0]], "relaxed_in": "r²SCAN", "starting_structure": "a calculated one, made by putting other elements into a structure from the Materials Project or the Crystallography Open Database and relaxing it with the learned potential PET-OMat"}, "ground_state": {"method": "r²SCAN", "program": "dft", "energy_above_hull_meV_per_atom": 5, "magnetic_order": "none"}, "notes_on_the_results": {"notes": ["Without the coupling, the valence edge at Γ has three levels within 43 meV. With it, the second pair of levels there lies 32 meV lower than the first, and the third 220 meV lower. That fits one threefold level which the crystal field has split, with a split-off energy of 202 meV, though the levels' orbitals weren't examined.", "Without the coupling, the conduction edge isn't a threefold level that lies clear of the other bands, so it gets no split-off energy.", "Spins at the valence edge: the band's two branches lie within 1 meV of each other. Near Γ they part by 2αk, with a linear coefficient α of 0.07 eV Å along [0 1 0] and next to nothing across it. The spins keep mostly to one axis, along [0 1 0]. Their component along it makes up 92% of their squared length, with each direction of k weighted by its splitting squared.", "Spins at the conduction edge: the band's two branches lie within 1 meV of each other. Near Γ they part by 2αk, with a linear coefficient α of 0.07 eV Å along [0 1 0] and next to nothing across it. The spins point towards the point or away from it, in a radial pattern, one way where k lies along [0 1 0] and the other way where it lies across that. Their component along any one axis makes up at most 79% of their squared length, with each direction of k weighted by its splitting squared.", "The remaining notes are on the crystal's structure and ground state.", "At its size, the gap in r²SCAN is typically 20 to 40% too narrow, by our tests, and can be under half the real one."]}, "run_times": {"this_property": ["r²SCAN+SOC single point with band energies (8 atoms, 75 k-points, with a search for the band edges): 70 s on 16 vCPUs (AMD EPYC)."]}}